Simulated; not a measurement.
{"formula": "SrCaGa2", "space_group": "Cmcm", "property": "orbital make-up of the electronic states", "method": {"name": "r²SCAN, with Löwdin's projections of the states", "program": "our DFT code", "known_error": "In our tests on 61 crystals, our DFT code and VASP agreed within 0.05 eV on a centre and 1 point on a share nine times in ten, but another choice of orbitals often changes a share by 10 to 60% of itself, and typically moves a centre by 0.1 eV, or by 0.3 for an early metal's d and 0.7 for a metal's p."}, "notes": ["Our DFT code projects the states on free atoms' orbitals, made orthogonal by Löwdin's method, and our own script averages over energy, so counts and shares are approximate.", "A shell's centre is the mean energy of the middle 80% of its filled states, over all its element's atoms, and its marks are the means around their 10% and 90% points. Its count includes its share of the bonds, so a formally empty shell has one too.", "Energies are from the Fermi level, and states are counted down to −17 eV. A shell may have gaps between its marks, so its centre is a mean and needn't be a level. Weight in a distant band can pull a mark far out, and the centre too.", "Densities of states are of both spins, and are converged to about 5%, except beside narrow peaks and in dips. Those at the Fermi level are averaged over about 0.1 eV, so beside a steep edge they take in its tail.", "The rest of the states lies in shells that aren't named, such as most elements' outer s, or in no orbital, as between the atoms. Most metals' empty p shells aren't projected on, so their neighbours' counts and shares take in part of that weight.", "The empty d shells of Sr and Ca are projected on for the shares, and not for the counts.", "The d shells of Sr and Ca are wide enough to take in part of the neighbours' states, so their weight at the Fermi level can be too high."], "structure": {"cell": {"a": 4.54, "b": 14.471, "c": 7.066}, "sites": [["Sr", "4c", 0, 0.2248, 0.25], ["Ca", "4c", 0, 0.9527, 0.25], ["Ga", "8f", 0, 0.4165, 0.5682]], "relaxed_in": "r²SCAN", "starting_structure": "a calculated one from the Alexandria database"}, "values": {"filled_shells": {"Ga 4s": {"electrons_per_atom": 1.4, "centre_eV": -5.8, "lower_mark_eV": -7.9, "upper_mark_eV": -2.5}, "Ga 4p": {"electrons_per_atom": 2.9, "centre_eV": -1.48, "lower_mark_eV": -5.1, "upper_mark_eV": -0.2}}, "states_at_the_fermi_level_per_eV_per_atom": 0.92, "mean_states_per_eV_per_atom_in_ranges_from_the_fermi_level": {"−1.5 to 0 eV": 0.7, "−0.3 to 0 eV": 1.14, "0 to 0.3 eV": 0.63, "0 to 1.5 eV": 0.55}, "shares_at_the_fermi_level_percent": {"Ga 4p": 58, "Sr 4d": 20, "Ca 3d": 16, "Ga 4s": 1, "the rest": 4}, "states_at_the_fermi_level_per_eV_per_atom_of_its_element": {"Sr 4d": 0.74, "Ca 3d": 0.6, "Ga 4s": 0.027, "Ga 4p": 1.06}}, "ground_state": {"method": "r²SCAN", "program": "our DFT code", "energy_above_hull_meV_per_atom": 43, "magnetic_order": "none"}, "notes_on_the_results": {"notes": ["Within 1.5 eV of the Fermi level the density of states, per eV and atom and averaged over about 0.1 eV, is highest (1.21) at −0.15 eV. It stays above half of that from −0.47 to +0.18 eV. Within 1.5 eV of the Fermi level it is lowest (0.32) at +0.55 eV.", "The remaining notes are on the crystal's structure and ground state.", "Another structure of this formula, one from Alexandria in space group Amm2, lies 18 meV per atom below the crystal."]}, "run_times": {"this_property": ["Our DFT code, r²SCAN single point with density of states, 2 runs (8 atoms, 320 k-points, 2,250-point k-mesh for the density of states): 25 to 39 s each on 16 vCPUs.", "Of these, the runs added for the analysis of the shells (methods run: r²SCAN) used 6.7 vCPU-minutes.", "Of these, the runs added for the analysis of the Fermi level (methods run: r²SCAN) used 10 vCPU-minutes.", "A calculation may also rest on runs that weren't added for it."]}}